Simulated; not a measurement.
{"material": "Fm-3m Pb(111) on P6/mmm CoSn(0001)", "family": "joints between two conductors", "design": {"substrate": "CoSn", "film": "Pb", "fit": 1}, "method": "One abrupt interface between two stoichiometric slabs in vacuum, at 0 K, with the film strained to the substrate. Indices are on the axes of each space group's standard setting. Each crystal was relaxed beforehand in r²SCAN+rVV10 in VASP. The learned potential PET-MAD ranked its faces and endings, and with D3 chose the arrangement, and but for magnetic metals and some other magnets set the film's thinning and inner displacements and each slab's far face, which DFT holds as they are. r²SCAN+rVV10 in our DFT code (PAW, 480 eV, dipole correction) relaxed up to 6 Å on each side of the interface, and the same atoms of each slab alone, for up to three pairs of endings. The values are those of the pair with the highest work of separation less the cost of its two cuts, which is the potential's less what the bare slabs gain in DFT.", "check_against_measurements": {"summary": "The works were compared with published values for 30 pairs. The 6 pairs of solid elements, whose values rest on estimated surface energies, were 0.27 J/m² off (root mean square), but the 24 of a metal on a carbide, nitride or boride, mostly measured as liquid drops and then raised by 28% (the median by which the solid metals' calculated surface energies exceed their liquids' measured surface tensions), were 1.3 J/m² too high on average, and their differences hardly beat predicting none (1.15 against 1.26 J/m²). The work functions of 41 faces, nearly all of elements, were 0.31 eV off, and 0.11 eV too low on average. Works between other compounds, and the distance, are unchecked. About a fifth of the library was added after this comparison: most of its magnets, ordered alloys and semimetals, every crystal of over 24 atoms, and those with Pr, Nd or a noble gas.", "properties": {"work of separation": {"bar": "missed, with an error in a change of 1.18 J/m², against a bar of 0.45 and 1.44 for predicting no change", "least_change_taken_as_resolved": "1.45 J/m²"}, "contact potential": {"bar": "missed, with an error in a change of 0.41 eV, against a bar of 0.30 and 0.82 for predicting no change", "least_change_taken_as_resolved": "0.45 eV"}}}, "warnings": ["CoSn is taken to have no magnetic order, and so has no spin here, whether or not r²SCAN would give it a moment.", "Nothing tests how far the two crystals would react in time, or whether this interface could be grown. Other faces, endings or oxygen contents can give very different values."], "substrate": {"formula": "CoSn", "space_group": "P6/mmm", "lattice_lengths_A": [5.231, 5.231, 4.174], "face": "(0001)", "cells_in_the_ending": 1, "outer_planes_before_relaxing": "Co₃Sn, Sn₂ at 2.1 Å", "on_the_relaxed_bare_face": "each element's outermost atom lies at a depth of 0.0 Å for Sn and 0.3 Å for Co", "bare_work_function_eV": 4.74}, "film": {"formula": "Pb", "space_group": "Fm-3m", "lattice_lengths_A": [4.963, 4.963, 4.963], "face": "(111)", "cells_in_the_ending": 1, "outer_planes_before_relaxing": "Pb, Pb at 2.9 Å", "note": "The lattice lengths are the unstrained crystal's, and the bare levels the strained film's.", "bare_work_function_eV": 3.76}, "fit": "9 cells of Pb(111) on 4 of CoSn(0001), with [1-10] along [11-20], in 94.8 Å² and 117 atoms; the film is strained by −0.6% and −0.6% in the plane and +0.9% along its normal", "values": {"work_of_separation_J_per_m2": 2.01, "shortest_distance_across_A": 2.54, "contact_potential_eV": -0.99}, "standard_errors": {}, "definitions": {"work_of_separation_J_per_m2": "The energy to part the interface into two relaxed slabs, with the film still strained.", "shortest_distance_across_A": "The shortest distance between an atom of the substrate and one of the film.", "contact_potential_eV": "The film's work function less the substrate's, on the bare faces that join."}, "search": ["the learned potential PET-MAD, with D3's dispersion, relaxed 32 placings of 3 pairs of endings, and has a work of separation of 2.09 J/m² for this one", "CoSn ends, before relaxing and in one cell of its face, in Co₃Sn, Sn₂ at 2.1 Å"], "other_endings": ["in the same DFT with CoSn ending in Sn, Co₃Sn at 2.1 Å (the cut goes through a plane of Sn₂, and leaves it partly filled, with Sn), which ranks 1.00 J/m² behind: contact potential −0.87 eV and work of separation 1.06 J/m², with a bare work function of 4.63 eV for CoSn and Pb–Co nearest across (its joined cell's furthest atom, of Pb, moved 2.10 Å; less sure, for a rearranged joined cell)", "in the same DFT with CoSn ending in Sn₂, Co₃Sn at 2.1 Å, which ranks 1.10 J/m² behind: contact potential −0.76 eV and work of separation 0.91 J/m², with a bare work function of 4.52 eV for CoSn and Pb–Sn nearest across (its joined cell's furthest atom, of Pb, moved 0.27 Å)"], "bonding": "shortest distance across 2.54 Å (Pb–Co, the film's atom first); contacts within 1.17 times their covalent radii and 0.7 Å of both atoms' shortest: Pb–Co 25.3 per nm² at 2.54–3.10 Å, Pb–Sn 6.3 per nm² at 3.01–3.30 Å", "structure": {"cell_A": [[10.462, 0.0, 0.0], [-5.231, 9.06, 0.0], [0.0, 0.0, 38.4]], "symbols": "Sn Sn Co Co Co Sn Sn Sn Co Co Co Sn Sn Sn Co Co Co Sn Sn Sn Co Co Co Sn Sn Sn Co Co Co Sn Sn Sn Co Co Co Sn Sn Sn Co Co Co Sn Sn Sn Co Co Co Sn Sn Sn Co Co Co Sn Sn Sn Co Co Co Sn Sn Sn Co Co Co Sn Sn Sn Co Co Co Sn Pb Pb Pb Pb Pb Pb Pb Pb Pb Pb Pb Pb Pb Pb Pb Pb Pb Pb Pb Pb Pb Pb Pb Pb Pb Pb Pb Pb Pb Pb Pb Pb Pb Pb Pb Pb Pb Pb Pb Pb Pb Pb Pb Pb Pb", "substrate_atoms": 72, "positions_from_the_learned_potential_A": [[-0.0, 3.02, 6.96], [2.62, 1.51, 6.96], [3.92, 2.27, 9.09], [2.61, 0.0, 9.09], [1.31, 2.26, 9.09], [5.23, 9.06, 9.05], [0.0, 3.02, 11.17], [2.62, 1.51, 11.17], [3.94, 2.27, 13.21], [-2.61, 9.04, 13.21], [1.29, 2.28, 13.21], [5.23, 9.06, 13.26], [-0.02, 3.04, 15.3], [2.61, 1.51, 15.19], [3.88, 2.24, 17.22], [2.62, 0.05, 17.23], [1.35, 2.23, 17.23], [0.03, 0.01, 17.32], [-2.62, 7.55, 6.96], [0.0, 6.04, 6.96], [1.31, 6.8, 9.09], [-0.0, 4.53, 9.09], [-1.31, 6.79, 9.09], [7.84, 4.53, 9.05], [-2.62, 7.55, 11.17], [0.0, 6.04, 11.17], [1.32, 6.8, 13.3], [-0.0, 4.55, 13.26], [-1.3, 6.78, 13.26], [7.84, 4.53, 13.27], [-2.61, 7.53, 15.3], [0.03, 6.06, 15.39], [1.29, 6.79, 17.59], [0.0, 4.5, 17.41], [-1.34, 6.82, 17.41], [7.84, 4.53, 17.33], [5.23, 3.02, 6.96], [7.85, 1.51, 6.96], [-1.31, 2.27, 9.09], [7.84, 0.0, 9.09], [6.54, 2.26, 9.09], [-0.0, 9.06, 9.05], [5.23, 3.02, 11.17], [7.85, 1.51, 11.17], [9.14, 2.26, 13.26], [2.61, 9.05, 13.3], [6.55, 2.26, 13.26], [0.0, 9.06, 13.26], [5.25, 3.03, 15.29], [7.85, 1.48, 15.39], [-1.27, 2.28, 17.4], [7.84, 0.01, 17.6], [6.5, 2.28, 17.39], [5.2, 0.02, 17.33], [2.62, 7.55, 6.96], [5.23, 6.04, 6.96], [-3.92, 6.8, 9.09], [5.23, 4.53, 9.09], [3.92, 6.79, 9.09], [2.61, 4.53, 9.05], [2.62, 7.55, 11.17], [5.23, 6.04, 11.17], [6.52, 6.79, 13.26], [5.23, 4.55, 13.26], [3.91, 6.8, 13.3], [2.61, 4.53, 13.25], [2.61, 7.55, 15.46], [5.2, 6.06, 15.39], [-3.89, 6.82, 17.4], [5.22, 4.49, 17.4], [3.92, 6.79, 17.59], [2.61, 4.5, 17.33], [4.34, 4.55, 31.44], [2.59, 5.55, 28.66], [2.59, 3.54, 25.72], [4.37, 4.52, 22.91], [2.55, 5.65, 20.13], [7.83, 4.55, 31.44], [6.08, 5.55, 28.66], [6.07, 3.54, 25.72], [7.82, 4.55, 22.71], [5.82, 5.67, 19.7], [0.86, 4.55, 31.44], [-0.9, 5.55, 28.66], [-0.9, 3.54, 25.72], [0.82, 4.52, 22.92], [-0.7, 5.65, 19.73], [6.09, 1.53, 31.44], [4.33, 2.53, 28.66], [4.33, 0.52, 25.72], [6.07, 1.56, 22.9], [4.56, 2.64, 19.64], [9.57, 1.53, 31.44], [7.82, 2.53, 28.66], [7.82, 0.52, 25.72], [-0.88, 1.57, 22.89], [7.82, 2.19, 19.69], [2.6, 1.53, 31.44], [0.84, 2.53, 28.66], [0.84, 0.52, 25.72], [2.59, 1.53, 22.77], [0.62, 2.64, 19.63], [2.6, 7.57, 31.44], [0.84, 8.57, 28.66], [0.84, 6.56, 25.72], [2.6, 7.57, 23.01], [0.94, 8.44, 20.13], [6.09, 7.57, 31.44], [4.33, 8.57, 28.66], [4.33, 6.56, 25.72], [-4.34, 7.56, 22.9], [4.17, 8.45, 20.09], [-0.89, 7.57, 31.44], [-2.64, 8.57, 28.66], [-2.64, 6.56, 25.72], [-0.93, 7.56, 22.92], [-2.64, 8.31, 19.64]], "relaxed_positions_A": [[-0.0, 3.02, 6.96], [2.62, 1.51, 6.96], [3.92, 2.27, 9.09], [2.61, 0.0, 9.09], [1.31, 2.26, 9.09], [5.23, 9.06, 9.05], [0.0, 3.02, 11.17], [2.62, 1.51, 11.17], [3.94, 2.28, 13.22], [-2.61, 9.04, 13.22], [1.29, 2.27, 13.22], [5.23, 9.06, 13.27], [-0.01, 3.03, 15.3], [2.62, 1.51, 15.19], [3.87, 2.23, 17.26], [2.62, 0.07, 17.26], [1.37, 2.23, 17.25], [0.04, 0.01, 17.34], [-2.62, 7.55, 6.96], [0.0, 6.04, 6.96], [1.31, 6.8, 9.09], [-0.0, 4.53, 9.09], [-1.31, 6.79, 9.09], [7.84, 4.53, 9.05], [-2.62, 7.55, 11.17], [0.0, 6.04, 11.17], [1.32, 6.8, 13.3], [0.0, 4.55, 13.26], [-1.29, 6.79, 13.26], [7.85, 4.53, 13.27], [-2.61, 7.53, 15.31], [0.03, 6.05, 15.4], [1.3, 6.78, 17.59], [0.01, 4.48, 17.4], [-1.34, 6.81, 17.4], [7.85, 4.52, 17.34], [5.23, 3.02, 6.96], [7.85, 1.51, 6.96], [-1.31, 2.27, 9.09], [7.84, 0.0, 9.09], [6.54, 2.26, 9.09], [-0.0, 9.06, 9.05], [5.23, 3.02, 11.17], [7.85, 1.51, 11.17], [9.14, 2.26, 13.26], [2.62, 9.05, 13.3], [6.55, 2.25, 13.26], [0.01, 9.06, 13.27], [5.25, 3.02, 15.3], [7.85, 1.48, 15.4], [-1.26, 2.28, 17.4], [7.86, 0.01, 17.59], [6.51, 2.28, 17.4], [5.21, 0.01, 17.37], [2.62, 7.55, 6.96], [5.23, 6.04, 6.96], [-3.92, 6.8, 9.09], [5.23, 4.53, 9.09], [3.92, 6.79, 9.09], [2.61, 4.53, 9.05], [2.62, 7.55, 11.17], [5.23, 6.04, 11.17], [6.53, 6.79, 13.26], [5.23, 4.55, 13.26], [3.92, 6.8, 13.3], [2.62, 4.54, 13.27], [2.62, 7.55, 15.47], [5.21, 6.05, 15.39], [-3.89, 6.82, 17.4], [5.23, 4.48, 17.4], [3.94, 6.78, 17.58], [2.62, 4.49, 17.35], [4.3, 4.58, 31.5], [2.55, 5.58, 28.72], [2.55, 3.57, 25.78], [4.31, 4.56, 22.96], [2.62, 5.69, 20.11], [7.79, 4.58, 31.5], [6.04, 5.58, 28.72], [6.04, 3.57, 25.78], [7.78, 4.57, 22.82], [5.89, 5.65, 19.7], [0.82, 4.58, 31.5], [-0.94, 5.58, 28.72], [-0.94, 3.57, 25.78], [0.76, 4.57, 22.95], [-0.64, 5.65, 19.71], [6.05, 1.56, 31.5], [4.29, 2.56, 28.72], [4.29, 0.55, 25.78], [5.99, 1.6, 22.94], [4.57, 2.61, 19.67], [9.53, 1.56, 31.5], [7.78, 2.56, 28.72], [7.78, 0.55, 25.78], [-0.96, 1.58, 22.93], [7.85, 2.23, 19.7], [2.56, 1.56, 31.5], [0.8, 2.56, 28.72], [0.8, 0.55, 25.78], [2.51, 1.57, 22.9], [0.67, 2.61, 19.66], [2.56, 7.6, 31.5], [0.8, 8.6, 28.72], [0.8, 6.59, 25.78], [2.53, 7.6, 23.08], [1.02, 8.45, 20.13], [6.05, 7.6, 31.5], [4.29, 8.6, 28.72], [4.29, 6.59, 25.78], [-4.41, 7.58, 22.95], [4.2, 8.43, 20.08], [-0.93, 7.6, 31.5], [-2.68, 8.6, 28.72], [-2.68, 6.59, 25.78], [-1.01, 7.6, 22.95], [-2.61, 8.3, 19.66]], "largest_force_eV_per_A": 0.017}, "run_times": ["structure search with the learned potential PET-MAD and D3 (117 atoms): 138 s on 16 vCPUs (Intel Xeon).", "r²SCAN+rVV10 relaxation of a slab in our DFT code, 7 runs (45 to 117 atoms): 45 to 821 s each on 16 vCPUs (AMD EPYC, Intel Xeon).", "r²SCAN+rVV10 single point of a slab in our DFT code, 6 runs (45 to 117 atoms): 77 to 810 s each on 16 vCPUs (AMD EPYC, Intel Xeon).", "r²SCAN+rVV10 single point of a slab in our DFT code (117 atoms): 276 s on 60 vCPUs (Intel Xeon)."]}